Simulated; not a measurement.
{"property": "adsorption energy", "adsorbate": "SiH2(NMe2)2", "adsorbate_name": "bis(dimethylamino)silane", "adsorbate_formula": "C4H14N2Si", "surface": "bare NiSi(010), in the setting Pnma, whose b is the shortest axis", "series": ["Adsorption of the dimethylaminosilanes on bare NiSi(010), in the setting Pnma, whose b is the shortest axis, changing the number of amino groups", "Adsorption of the disubstituted silanes, SiH2X2, on bare NiSi(010), in the setting Pnma, whose b is the shortest axis, changing the group X", "Adsorption of SiH2(NMe2)2 on bare silicides and aluminides, changing the compound"], "definition": "The energy of the slab with one adsorbate, less those of the relaxed clean slab and the free adsorbate, so that a negative one means binding. It has no zero-point, thermal or spin–orbit term.", "method": "Plane-wave PAW DFT, with a dipole correction and Gaussian smearing of 0.2 eV, extrapolated to none. r²SCAN+rVV10 relaxed the slabs at a cutoff of 570 eV with a shifted 2×2 mesh, and their energies are single points with a shifted 3×3 mesh. rev-vdW-DF2 and vdW-DF2 each relaxed the lowest structure and its references again, with no search of its own (so a looser form may be lower in it) and with the slab scaled to its own lattice, at 510 eV (570 for vdW-DF2). The free adsorbate is in a box, at Γ with 0.01 eV of smearing, relaxed from a conformer that the learned potential OrbMol chose. The DFT code's cutoffs are the middle of a smooth edge, and its single points have its search for lower electronic states. The slab's runs have no spin.", "slab": "The slab was cut from the bulk crystal, with 5 atomic layers. The lowest 2 are held at the bulk's places. Its cell has 40 Ni and 40 Si, and one adsorbate on one side, which is 0.89 per nm².", "search": "The learned potential PET-MAD with D3 and another learned potential proposed poses from 240 starts and 48 further moves. DFT took a few steps in 10 trials, and went on to relax 2. The search was for the whole molecule, and didn't look for its reactions, whose products may lie much lower. Starts were put in contact, so a barrier may lie between the gas and a structure here.", "known_errors": "This sort of face wasn't checked against measurements. On others r²SCAN+rVV10 mostly bound small adsorbates too strongly, with mean errors of 23% for atoms, radicals and CO on bare metals, 31% for other molecules there and 41% on bare conducting compounds. Against the RPA on its own structures, on Cu, Ru, Mo and TiN, r²SCAN+rVV10 bound molecules more strongly by 0.42 eV on average (44%, in 38 cases), and atoms and radicals by 0.45 eV (12%, in 17). rev-vdW-DF2 did so by 21% and 13%. In 70 random cases, two searches that were at least as thorough as this one differed by over 0.05 eV in five (by up to 1.2 eV, or about 50%), and in a sixth only one of them found a minimum with the molecule whole. So a lower structure is missed in a few per cent or more. In 25 cases, 1.3 to 2 times the area moved the energy by 0.02 eV on average (1%), and 0.19 at most. On ten metallic faces two more held layers moved CO's and O's energies by 0.06 eV on average (2%), and by 0.13 at most.", "notes": ["This five-layer slab takes a (1×2) distortion of up to 0.5 Å, which is calculated and not a measured one, and an adsorbate can change it.", "The energies here count from a higher, metastable form."], "doubts": ["Some of these results are doubtful; see the notes after them."], "adsorption_energy_eV": {"r²SCAN+rVV10": -2.47, "rev-vdW-DF2": -2.11, "vdW-DF2": -0.58}, "agreement": "The 3 functionals agree on the sign. They span 1.89 eV, or 77% of r²SCAN+rVV10's value.", "log10_of_the_desorption_rate_per_s": {"about": "Only an estimate, which takes the binding energy for the barrier. Its prefactor of 1e16 per second is assumed, and could be off by two or three powers of ten. Each 0.1 eV of error in the energy is about another, and r²SCAN+rVV10 mostly binds too strongly, so the true rate is probably higher, and may lie outside the range. A reaction may come first.", "150 °C": {"r²SCAN+rVV10": -13, "range_over_the_functionals": [-13, 9]}, "300 °C": {"r²SCAN+rVV10": -6, "range_over_the_functionals": [-6, 11]}}, "in_r²SCAN+rVV10": {"geometry": {"about": "A bond here is a distance within 0.4 Å of the sum of two covalent radii, or 0.3 Å with H.", "binding": "Its Si is bonded to 2 Ni of the surface; 2 of its H are each bonded to 1 Ni of the surface; 1 of its N is bonded to 1 Si of the surface.", "bonds_to_the_surface": {"adsorbate Si (which had bonds to 2 H and 2 N) to surface Ni": {"ang": [2.22, 2.28], "bond_index_ICOBI": [0.3, 0.27]}, "adsorbate H (which had bonds to 1 Si) to surface Ni": {"ang": [1.6, 1.6], "bond_index_ICOBI": [0.2, 0.17]}, "adsorbate N (which had bonds to 2 C and 1 Si) to surface Si": {"ang": [1.94], "bond_index_ICOBI": [0.59]}}, "height_of_its_lowest_N_over_the_outermost_Ni_and_Si_ang": 1.96, "its_most_changed_bonds_free_and_adsorbed_ang": {"Si–N": [[1.712, 1.9], [1.712, 1.7]], "Si–H": [[1.492, 1.676], [1.492, 1.646]], "C–N": [[1.446, 1.482], [1.448, 1.481], [1.446, 1.454], [1.448, 1.454]]}, "angles_free_and_adsorbed_deg": {"at its bonded N": [[113.4, 121.3, 123.8], [108.3, 114.1, 114.1]]}, "largest_move_in_the_slab_but_for_H_ang": {"Ni": 0.27}, "shortest_distance_to_its_periodic_images_ang": 5.16}, "parts_of_the_energy_eV": {"straining_the_slab": 0.42, "straining_the_adsorbate": 1.72, "between_its_periodic_images_without_the_slab": 0.0, "joining_the_two_in_those_shapes": -4.61}, "rVV10's_term_within_the_whole_eV": -0.64, "bader_charges_e": {"net_on_the_adsorbate's_atoms": -0.2, "at_its_closest_bonds_before_and_after": {"adsorbate Si (which had bonds to 2 H and 2 N)": [3.02, 2.51], "adsorbate H (which had bonds to 1 Si)": [-0.72, -0.54], "surface Ni": [-0.53, -0.47], "adsorbate N (which had bonds to 2 C and 1 Si)": [-1.54, -1.61]}}, "dipole_of_the_free_adsorbate_debye": 0.91, "work_function_clean_and_covered_eV": [4.81, 3.42], "d_band_centre_of_the_clean_site_from_the_fermi_level_eV": {"Ni": -1.97}, "other_relaxed_structures": [{"binding": "Its Si is bonded to 1 Ni of the surface; 1 of its H is bonded to 1 Ni of the surface; 1 of its N is bonded to 1 Si of the surface; 1 of its H is bonded to 1 Si of the surface.", "closest_bonds": ["adsorbate Si (which had bonds to 2 H and 2 N) to surface Ni, 2.23 Å", "adsorbate H (which had bonds to 1 Si) to surface Ni, 1.59 Å"], "energy_from_the_same_zero_eV": -2.08}], "structure": {"about": "In Å, from the slab's nearest atom, with z along the outward normal.", "cell_ang": [[10.179, 0.0, 0.0], [0.0, 11.095, 0.0], [0.0, 0.0, 28.0]], "adsorbate": ["Si 1.29 0.09 1.81", "H -0.30 -0.38 1.52", "H 2.82 0.65 1.57", "C 0.94 -2.65 2.49", "N 1.86 -1.72 1.80", "C 3.23 -1.92 2.34", "H -0.08 -2.49 2.15", "H 1.23 -3.68 2.28", "H 1.00 -2.46 3.57", "H 3.49 -2.98 2.28", "H 3.95 -1.34 1.77", "H 3.24 -1.60 3.38", "C -0.26 0.77 4.01", "N 1.03 0.77 3.35", "C 2.01 1.59 4.03", "H -0.63 1.79 4.13", "H -1.00 0.21 3.44", "H -0.19 0.32 5.01", "H 2.95 1.62 3.47", "H 2.22 1.19 5.03", "H 1.65 2.61 4.14"], "nearest_atoms_of_the_slab": ["Ni 0.00 0.00 0.00", "Ni 2.50 0.80 0.01", "Si 1.63 -1.65 -0.12", "Ni 5.04 -0.07 -0.22", "Si 4.21 -4.22 -0.16", "Si 4.40 2.19 -0.22", "Si -0.91 -4.22 -0.12", "Ni -2.55 0.68 -0.26", "Si -0.82 2.24 -0.20", "Si 1.81 3.31 -0.13", "Ni 2.49 -5.60 -0.17", "Si -1.50 -0.90 -1.59", "Si 3.48 -0.94 -1.56", "Si 6.74 -1.50 -0.16", "Ni 0.05 -2.59 -1.51", "Ni 5.15 -2.55 -1.55", "Si 0.94 0.90 -1.81", "Ni 2.60 -3.19 -1.56"]}}, "as_the_other_functionals_relaxed_it": {"rev-vdW-DF2": {"lattice_longer_by_percent": 0.9, "binding": "Its Si is bonded to 2 Ni of the surface; 2 of its H are each bonded to 1 Ni of the surface; 1 of its N is bonded to 1 Si of the surface. Within the slab 3 Ni–Si bonds formed.", "bond_from_its_Si_to_Ni_ang": 2.24, "clean_slab's_largest_move_from_r²SCAN+rVV10's_scaled_one_ang": 0.5}, "vdW-DF2": {"lattice_longer_by_percent": 4.0, "bond_from_its_Si_to_Ni_ang": 2.28, "clean_slab's_largest_move_from_r²SCAN+rVV10's_scaled_one_ang": 0.5}}, "orbital_levels_from_the_vacuum_eV": {"about": "An empty level within 1.2 eV of the vacuum is left out.", "r²SCAN+rVV10": {"free_adsorbate": {"highest_filled": -5.19}}}, "notes_on_the_results": {"doubts": ["In rev-vdW-DF2 an atom of the slab far from the adsorbate moved by 0.4 Å, so that value may depend on the size of the cell, and compare two forms of the slab."]}, "runs_below": "They are those on the slab with its adsorbate, and any that ran out of memory. The references' had like inputs, and are left out with their warnings. The first steps were stopped after six on purpose, which the DFT code can call a failure.", "run_times": ["relaxations with a learned potential, and not DFT (101 atoms): 47 s on one shared H100.", "search for poses with the learned potential PET-MAD-S 1.6.0 and D3 (101 atoms): 1,417 s on 16 vCPUs (AMD EPYC).", "r²SCAN+rVV10 first steps from several poses in the DFT code, 3 runs (101 atoms): 849 to 2,319 s each on 8 vCPUs (Intel Xeon).", "r²SCAN+rVV10 relaxation, 2 runs (101 atoms): 475 to 1,084 s each on 8 vCPUs (Intel Xeon).", "run in the DFT code that needed more memory: 435 s on 8 vCPUs (AMD EPYC).", "r²SCAN+rVV10 single point (101 atoms): 413 s on 16 vCPUs (AMD EPYC).", "r²SCAN+rVV10 single point (101 atoms): 295 s on 8 vCPUs (AMD EPYC).", "rev-vdW-DF2 relaxation (101 atoms): 234 s on 8 vCPUs (AMD EPYC).", "rev-vdW-DF2 single point (101 atoms): 132 s on 8 vCPUs (AMD EPYC).", "vdW-DF2 relaxation (101 atoms): 1,566 s on 8 vCPUs (Intel Xeon).", "vdW-DF2 single point (101 atoms): 110 s on 8 vCPUs (AMD EPYC)."]}